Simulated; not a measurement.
{"formula": "VCl3·6H2O", "space_group": "P2_1/c", "property": "orbital make-up of the electronic states", "method": {"name": "r²SCAN+U+rVV10 (U = 1 eV on V), with Löwdin's projections of the states", "program": "our DFT code", "known_error": "In our tests on eleven compounds of Cr to Ni, VASP's U, which acts on other orbitals than our DFT code's, gave the d states 1 to 9 points more of the valence edge, in one made the lowest empty state another band's, and moved the d states' centre up by up to 0.4 eV and the anion's p down by up to 0.6 in the five where those were compared, while another choice of orbitals often changes a share by 10 to 60% of itself."}, "notes": ["Our DFT code projects the states on free atoms' orbitals, made orthogonal by Löwdin's method, and our own script averages over energy, so counts and shares are approximate.", "A shell's centre is the mean energy of the middle 80% of its filled states, over all its element's atoms, and its marks are the means around their 10% and 90% points. Its count includes its share of the bonds, so a formally empty shell has one too.", "What a shell has below the lowest energy that is counted, as in the 2s bands of N, O and F, is left out, so its count can be short.", "Energies are from the valence-band top, and states are counted down to −12 eV. A shell may have gaps between its marks, so its centre is a mean and needn't be a level. Weight in a distant band can pull a mark far out, and the centre too.", "The U lowers the filled states of the shell that it acts on and raises the empty ones, so these figures depend on its size.", "The shares of the highest filled and the lowest empty state are means over any states that are degenerate with them. Those within 0.3 eV can differ, since a flatter band nearby can outweigh that state.", "The rest of the states lies in shells that aren't named, such as most elements' outer s, or in no orbital, as between the atoms. Most metals' empty p shells aren't projected on, so their neighbours' counts and shares take in part of that weight.", "The remaining notes are on the crystal's structure and ground state.", "In our tests on oxides, the gap in r²SCAN with a U missed measured ones by 0.5 eV on average, and was about as often too wide as too narrow.", "r²SCAN+U+rVV10 can choose the wrong magnetic order, or give one to a crystal that really has none."], "caution": "The crystal's structure or ground state is in some doubt; see the notes after the results.", "values": {"filled_shells": {"V 3d": {"electrons_per_atom": 3.1, "centre_eV": -1.95, "lower_mark_eV": -6.2, "upper_mark_eV": -0.1}, "O 2p": {"electrons_per_atom": 5.0, "centre_eV": -5.46, "lower_mark_eV": -8.9, "upper_mark_eV": -2.6}, "H 1s": {"electrons_per_atom": 0.4, "centre_eV": -8.17, "lower_mark_eV": -9.1, "upper_mark_eV": -4.7}, "Cl 3p": {"electrons_per_atom": 5.6, "centre_eV": -1.92, "lower_mark_eV": -3.1, "upper_mark_eV": -1.3}}, "shares_within_0.3_eV_of_the_valence_band_top_percent": {"V 3d": 66, "Cl 3p": 28, "O 2p": 4, "H 1s": 1, "the rest": 1}, "shares_within_0.3_eV_of_the_conduction_band_bottom_percent": {"V 3d": 86, "O 2p": 11, "Cl 3p": 1, "the rest": 1}, "shares_of_the_highest_filled_state_percent": {"V 3d": 63, "Cl 3p": 30, "O 2p": 5, "the rest": 1}, "shares_of_the_lowest_empty_state_percent": {"V 3d": 87, "O 2p": 10, "Cl 3p": 1, "H 1s": 1, "the rest": 2}, "other_spins_edge_below_the_valence_band_top_eV": 1.22, "other_spins_edge_above_the_conduction_band_bottom_eV": 1.26, "top_and_bottom_have_opposite_spins": false}, "structure": {"cell": {"a": 6.44, "b": 6.236, "c": 11.555, "beta": 97.56}, "sites": [["V", "2a", 0, 0, 0], ["O", "4e", 0.0869, 0.2266, 0.4299], ["O", "4e", 0.1782, 0.6626, 0.4012], ["O", "4e", 0.2055, 0.4995, 0.1972], ["H", "4e", 0.0112, 0.6291, 0.1185], ["H", "4e", 0.1989, 0.6018, 0.3233], ["H", "4e", 0.208, 0.1579, 0.6944], ["H", "4e", 0.2242, 0.1579, 0.4505], ["H", "4e", 0.3052, 0.7388, 0.4343], ["H", "4e", 0.3307, 0.5416, 0.1638], ["Cl", "2d", 0.5, 0, 0.5], ["Cl", "4e", 0.2835, 0.014, 0.1555]], "relaxed_in": "r²SCAN+U+rVV10 (U = 1 eV on V)", "starting_structure": "a calculated one from the Materials Project"}, "ground_state": {"method": "r²SCAN+U+rVV10", "program": "our DFT code", "energy_above_hull_meV_per_atom": 0, "magnetic_order": "ferromagnetic", "kind_of_order_is_decided_in_this_method": false}, "notes_on_the_results": {"notes": ["The remaining notes are on the crystal's structure and ground state.", "The magnetic order is undecided, since the lowest states are too close to rank with confidence.", "The gap depends on the order: in r²SCAN+U+rVV10 and on the same k-points, another state, with opposed spins and no net moment, has a gap that is 0.07 eV wider.", "The electrons with a U may settle in several states, and this is the lowest that a search found in this cell."]}, "run_times": {"this_property": ["Our DFT code, r²SCAN+U+rVV10 single point with density of states (44 atoms, 48 k-points, 405-point k-mesh for the density of states, spin-polarised): 1.8 min on 16 vCPUs (AMD EPYC)."]}}